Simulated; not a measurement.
{"material": "amorphous SiO₂/largely crystalline HfO₂ with an oxide layer of 75% Be and 25% Sr", "family": "dipole layers between amorphous silica and largely crystalline hafnia", "design": {"dopant": "Be", "codopant": "Sr", "share": 25}, "added_cations_1e14_per_cm2": {"Be": 5.44, "Sr": 1.81}, "method": "Learned potentials made this structure. NEP89 quenched the two films, and PET-MAD relaxed them, and then, with every mass set to 25 u, melted the middle of the stack at 5000 K, held it at 3200 K for 4.5 ps, cooled it to 1400 K in 9 ps and then to 100 K, and relaxed it. r²SCAN at 500 eV (PAW, Γ point, dipole correction) then relaxed it for up to 12 steps, towards 0.12 eV/Å. Atoms tagged 0 stayed where the potentials put them, and those tagged 2 moved as one body. The undoped stacks' and crystalline oxides' values were calculated beforehand in the DFT code, with the same PAW files. A threshold shift is the vacuum step of a blank, which is the same stack with a layer of HfO₂, less this stack's.", "check_against_measurements": "This method missed its check: for six elements, differences between mean shifts were 0.32 V off, where 0.25 was allowed and predicting no change gives 0.44. That supports a large change's direction, and not its size. The other quantities are unchecked. No measured shift was compared for Be. Measured with Sr alone, in other stacks: the most negative of five caps of unknown dose (Kirsch et al., Applied Physics Letters, 2008), whose shifts were 0.25 to 0.6 V in size (Sivasubramani et al., VLSI Symposium 2007).", "limits": "There is no silicon channel, gate metal or fixed charge, and the layer was put at the interface by hand. The potentials have no explicit long-range electrostatics. PET-MAD's energies favour large dipoles more than r²SCAN's do, so it probably exaggerates differences between layers. The slab's free faces can set its gap. The melt's height is fixed by an assumed volume for each oxide, which the added thickness mostly repeats.", "note": "This is one small glass. Its step scatters from glass to glass by 0.6 to 1.2 V, depending on the layer, so only the mean of many is a prediction. A state's shares are as the DFT code divides it among the atoms, and another division would give other shares.", "zero_of_the_shifts": "The blank only adds HfO₂ to HfO₂, which should shift nothing, yet its vacuum step lies 0.26 ± 0.05 V from that of the stack with no layer, for an unknown cause. So the zero of these shifts is unsure by about that much, and those from the blank were mostly more negative than the measured ones.", "threshold_shift_of_all_cells_V": {"mean": -0.321, "standard_error": 0.072, "cells": 128, "mean_from_the_stack_with_no_layer": -0.056}, "r2SCAN": {"vacuum_step_hafnia_less_silica_eV": -2.199, "slab_gap_eV": 3.701, "highest_filled_state_shares": {"Si": 0.03, "O": 0.94, "Hf": 0.0, "Sr": 0.0, "Be": 0.02}, "lowest_empty_state_shares": {"Si": 0.0, "O": 0.4, "Hf": 0.59, "Sr": 0.0, "Be": 0.01}, "threshold_shift_V": -0.203, "largest_force_left_eV_per_angstrom": 0.067, "dopants": {"Be": {"effective_coordination_number": 3.06, "oxygen_bond_angstrom": 1.552, "share_of_its_oxygens_on_Si": 0.44, "share_of_its_oxygens_on_Hf": 0.72}, "Sr": {"effective_coordination_number": 4.25, "oxygen_bond_angstrom": 2.564, "share_of_its_oxygens_on_Si": 0.88, "share_of_its_oxygens_on_Hf": 0.25}}, "Si_O_Si_bridges": 38, "oxygens_on_one_Si": 20, "O_O_bonds": 0}, "structure_from_the_learned_potentials": {"cell_angstrom": [10.5, 10.5, 28.0], "elements": "Si O O O O O Si Si Si O O Si O O O O Si O Si O O Si Si O O O Si O O Si O O Si Si O Si O Si O O Si Si Si O O O O O Si O O O O O O O O O Si O O O Si O Si O Si O O O Si O Hf Hf Hf O O O O O O O O O O O O Hf Hf Hf O O Hf Hf Hf O Hf Hf O Hf Hf O O O O O Hf O O O Hf Hf O Hf O O O Hf O Hf O O O O O O O O Hf O O O O O O Hf Hf Hf O Hf O O O O O Sr O Be O Be Be O Sr O O Be O Be O Be", "tags": "1110001011101001010110000001010001111000110010010101001010110110100101012222112221122111111211222121212111221111211122122111122222122121222111221111111111111111", "positions_angstrom": [[7.034, 7.923, 15.706], [8.764, 5.075, 9.871], [4.408, 0.297, 9.933], [1.648, 9.165, 5.608], [3.771, 7.743, 5.23], [7.476, 1.032, 5.871], [4.633, 0.865, 14.092], [8.667, 5.42, 8.285], [8.656, 5.042, 13.946], [7.866, 1.915, 16.811], [2.795, 4.474, 14.139], [5.131, 8.196, 6.017], [10.29, 10.327, 12.581], [7.151, 5.95, 8.165], [3.136, 3.356, 7.174], [5.656, 7.094, 12.98], [9.757, 3.975, 6.262], [9.785, 5.243, 15.181], [4.71, 3.02, 7.146], [2.839, 9.138, 16.787], [1.93, 4.469, 9.227], [0.182, 9.459, 6.224], [2.316, 7.725, 5.927], [6.136, 0.165, 7.894], [9.752, 8.157, 5.887], [8.655, 4.036, 7.451], [6.038, 0.501, 6.334], [1.12, 8.605, 10.938], [9.465, 2.635, 5.457], [1.872, 4.662, 10.862], [4.958, 1.707, 6.208], [1.26, 6.576, 5.508], [10.224, 6.617, 6.072], [2.533, 7.775, 11.094], [5.022, 4.53, 12.946], [3.312, 3.426, 15.246], [6.198, 6.5, 15.618], [5.891, 5.716, 7.176], [1.317, 1.88, 8.475], [0.708, 3.971, 6.979], [5.645, 1.148, 9.217], [7.147, 7.705, 13.003], [0.189, 0.71, 8.634], [9.818, 6.382, 7.644], [2.148, 0.511, 11.324], [0.458, 9.828, 7.8], [9.933, 0.17, 5.509], [3.47, 8.891, 11.859], [9.016, 1.282, 6.225], [3.057, 3.742, 11.427], [6.062, 6.858, 6.002], [10.331, 0.343, 10.15], [9.345, 1.273, 7.846], [4.539, 5.926, 8.067], [3.538, 7.652, 9.838], [2.402, 7.455, 7.537], [0.809, 0.429, 17.974], [9.585, 5.311, 5.334], [0.768, 10.158, 11.288], [7.621, 8.563, 11.788], [4.741, 8.423, 7.588], [7.86, 3.905, 14.932], [0.019, 10.082, 14.208], [5.104, 2.772, 8.69], [3.674, 10.43, 11.351], [5.697, 9.625, 5.511], [1.774, 3.389, 8.044], [4.599, 0.59, 12.502], [5.662, 4.224, 6.576], [8.63, 4.353, 12.482], [3.788, 7.325, 8.344], [6.703, 1.567, 10.34], [4.429, 4.531, 22.33], [7.929, 9.784, 22.348], [6.179, 1.867, 21.233], [7.929, 0.752, 20.955], [2.605, 7.346, 19.125], [1.614, 10.272, 14.488], [6.181, 8.489, 22.717], [4.43, 3.278, 20.745], [7.933, 8.533, 20.762], [8.294, 7.596, 16.696], [5.886, 9.825, 18.924], [6.177, 5.678, 22.762], [6.176, 0.433, 22.769], [3.986, 4.891, 18.513], [4.916, 1.621, 16.969], [4.65, 10.109, 17.102], [2.407, 5.947, 17.782], [5.493, 5.863, 17.485], [7.188, 8.736, 14.347], [4.429, 0.751, 20.948], [9.76, 6.318, 17.32], [0.999, 2.732, 17.963], [4.429, 9.785, 22.345], [0.929, 0.752, 20.948], [0.929, 4.533, 22.335], [7.885, 3.028, 18.572], [4.432, 8.531, 20.761], [4.535, 6.039, 14.225], [7.928, 4.531, 22.333], [6.213, 8.808, 16.797], [2.679, 0.435, 22.766], [6.256, 4.0, 17.645], [6.145, 1.522, 14.233], [2.556, 3.29, 16.673], [2.681, 7.121, 21.242], [9.676, 3.239, 22.708], [9.677, 2.049, 19.018], [6.256, 6.933, 18.953], [4.453, 2.923, 18.54], [1.723, 9.168, 18.46], [9.682, 8.492, 22.718], [7.578, 8.648, 18.591], [9.425, 7.23, 19.018], [3.783, 6.44, 16.44], [7.93, 6.007, 20.95], [9.678, 1.87, 21.237], [4.792, 4.104, 15.628], [9.681, 7.122, 21.243], [2.681, 5.68, 22.763], [1.03, 7.374, 16.965], [3.379, 10.104, 18.894], [8.743, 4.56, 17.523], [2.669, 2.214, 19.078], [2.68, 3.24, 22.7], [0.925, 3.279, 20.751], [9.68, 0.434, 22.77], [2.679, 1.868, 21.231], [7.929, 3.279, 20.748], [8.82, 10.051, 18.311], [9.679, 5.68, 22.763], [0.931, 6.004, 20.949], [2.179, 6.234, 11.378], [0.93, 8.53, 20.761], [6.388, 2.789, 15.712], [0.929, 9.786, 22.344], [6.18, 7.122, 21.241], [6.178, 3.237, 22.702], [1.898, 8.377, 15.133], [6.19, 2.092, 19.214], [0.424, 4.298, 11.359], [4.431, 6.004, 20.944], [2.679, 8.492, 22.715], [0.773, 4.805, 18.0], [7.71, 0.331, 12.232], [2.985, 7.268, 13.996], [9.499, 4.648, 11.178], [3.555, 2.036, 14.458], [4.613, 9.766, 19.748], [9.222, 1.552, 15.964], [9.408, 0.525, 14.89], [6.341, 4.064, 10.918], [4.512, 10.12, 15.074], [10.223, 2.687, 16.343], [9.863, 0.558, 18.444], [10.444, 8.501, 14.616], [9.292, 3.98, 16.041], [8.101, 6.524, 13.668], [3.585, 4.032, 12.777]]}, "structure_after_r2SCAN": {"cell_angstrom": [10.5, 10.5, 28.0], "elements": "Si O O O O O Si Si Si O O Si O O O O Si O Si O O Si Si O O O Si O O Si O O Si Si O Si O Si O O Si Si Si O O O O O Si O O O O O O O O O Si O O O Si O Si O Si O O O Si O Hf Hf Hf O O O O O O O O O O O O Hf Hf Hf O O Hf Hf Hf O Hf Hf O Hf Hf O O O O O Hf O O O Hf Hf O Hf O O O Hf O Hf O O O O O O O O Hf O O O O O O Hf Hf Hf O Hf O O O O O Sr O Be O Be Be O Sr O O Be O Be O Be", "tags": "1110001011101001010110000001010001111000110010010101001010110110100101012222112221122111111211222121212111221111211122122111122222122121222111221111111111111111", "positions_angstrom": [[7.468, 8.096, 15.63], [8.785, 5.057, 9.866], [4.475, 0.33, 9.93], [1.648, 9.165, 5.608], [3.771, 7.743, 5.23], [7.476, 1.032, 5.871], [4.906, 0.946, 14.038], [8.667, 5.42, 8.285], [8.925, 5.075, 13.868], [8.232, 1.984, 16.784], [3.096, 4.593, 14.125], [5.131, 8.196, 6.017], [10.451, 10.336, 12.609], [7.151, 5.95, 8.165], [3.136, 3.356, 7.174], [5.97, 7.354, 12.994], [9.757, 3.975, 6.262], [10.092, 5.325, 15.063], [4.71, 3.02, 7.146], [3.214, 9.244, 16.733], [1.98, 4.47, 9.222], [0.182, 9.459, 6.224], [2.316, 7.725, 5.927], [6.136, 0.165, 7.894], [9.752, 8.157, 5.887], [8.655, 4.036, 7.451], [6.038, 0.501, 6.334], [1.225, 8.621, 10.949], [9.465, 2.635, 5.457], [1.967, 4.696, 10.854], [4.958, 1.707, 6.208], [1.26, 6.576, 5.508], [10.224, 6.617, 6.072], [2.642, 7.804, 11.113], [5.193, 4.805, 12.746], [3.692, 3.557, 15.185], [6.588, 6.7, 15.568], [5.891, 5.716, 7.176], [1.317, 1.88, 8.475], [0.708, 3.971, 6.979], [5.69, 1.171, 9.196], [7.516, 7.81, 12.906], [0.189, 0.71, 8.634], [9.818, 6.382, 7.644], [2.237, 0.542, 11.308], [0.458, 9.828, 7.8], [9.933, 0.17, 5.509], [3.582, 8.936, 11.857], [9.016, 1.282, 6.225], [3.145, 3.783, 11.44], [6.062, 6.858, 6.002], [10.382, 0.341, 10.17], [9.345, 1.273, 7.846], [4.539, 5.926, 8.067], [3.612, 7.682, 9.84], [2.402, 7.455, 7.537], [1.249, 0.582, 17.889], [9.585, 5.311, 5.334], [0.872, 10.172, 11.282], [7.948, 8.625, 11.647], [4.741, 8.423, 7.588], [8.173, 3.981, 14.932], [0.302, 10.13, 14.215], [5.104, 2.772, 8.69], [3.768, 10.478, 11.352], [5.697, 9.625, 5.511], [1.774, 3.389, 8.044], [4.718, 0.656, 12.471], [5.662, 4.224, 6.576], [8.764, 4.292, 12.457], [3.788, 7.325, 8.344], [6.797, 1.607, 10.264], [4.822, 4.634, 22.264], [8.322, 9.886, 22.283], [6.572, 1.97, 21.168], [8.322, 0.854, 20.89], [2.985, 7.442, 19.06], [1.913, 10.353, 14.394], [6.574, 8.592, 22.652], [4.823, 3.381, 20.68], [8.326, 8.636, 20.697], [8.698, 7.718, 16.644], [6.283, 9.912, 18.873], [6.57, 5.781, 22.697], [6.569, 0.535, 22.704], [4.412, 5.029, 18.464], [5.284, 1.707, 16.927], [5.033, 10.208, 17.047], [2.812, 6.037, 17.708], [5.918, 5.95, 17.39], [7.702, 8.839, 14.242], [4.822, 0.854, 20.882], [10.15, 6.419, 17.251], [1.397, 2.844, 17.871], [4.822, 9.888, 22.28], [1.322, 0.855, 20.883], [1.322, 4.635, 22.27], [8.274, 3.131, 18.5], [4.824, 8.634, 20.696], [4.88, 6.21, 14.154], [8.32, 4.634, 22.268], [6.709, 9.071, 16.684], [3.072, 0.538, 22.7], [6.628, 4.07, 17.55], [6.426, 1.599, 14.128], [2.997, 3.477, 16.657], [3.074, 7.224, 21.177], [10.068, 3.342, 22.643], [10.072, 2.158, 18.959], [6.667, 7.042, 18.849], [4.836, 3.052, 18.497], [2.104, 9.269, 18.394], [10.075, 8.594, 22.653], [7.997, 8.767, 18.516], [9.815, 7.292, 18.96], [4.194, 6.541, 16.375], [8.323, 6.109, 20.884], [10.071, 1.972, 21.172], [5.208, 4.206, 15.474], [10.074, 7.225, 21.178], [3.074, 5.783, 22.698], [1.436, 7.461, 16.908], [3.76, 10.19, 18.857], [9.099, 4.686, 17.456], [3.06, 2.335, 19.021], [3.073, 3.342, 22.635], [1.317, 3.382, 20.686], [10.073, 0.537, 22.704], [3.072, 1.971, 21.166], [8.322, 3.382, 20.683], [9.349, 10.093, 18.376], [10.072, 5.782, 22.698], [1.324, 6.107, 20.884], [2.305, 6.257, 11.392], [1.322, 8.633, 20.696], [6.724, 2.805, 15.662], [1.322, 9.889, 22.279], [6.573, 7.225, 21.176], [6.571, 3.34, 22.637], [2.254, 8.49, 15.084], [6.578, 2.214, 19.153], [0.509, 4.374, 11.345], [4.823, 6.107, 20.879], [3.072, 8.595, 22.65], [1.157, 4.914, 17.934], [7.971, 0.402, 12.043], [3.273, 7.336, 13.939], [9.574, 4.645, 11.149], [3.87, 2.117, 14.49], [5.008, 9.846, 19.681], [9.593, 1.666, 15.956], [9.758, 0.582, 14.964], [6.464, 4.121, 10.769], [4.851, 10.19, 15.02], [10.58, 2.822, 16.291], [10.321, 0.678, 18.408], [10.777, 8.559, 14.661], [9.62, 4.099, 15.968], [8.407, 6.551, 13.493], [3.762, 4.27, 12.695]]}, "run_times": ["melt and quench of 2 cells with the learned potential PET-MAD, 64 runs (160 atoms): 2,404 to 5,234 s each on 4 vCPUs (AMD EPYC, Intel Xeon).", "r²SCAN relaxation, 128 runs (160 atoms): 104 to 851 s each on 16 vCPUs (AMD EPYC, Intel Xeon).", "HSE06 single point, 4 runs (160 atoms): 372 to 573 s each on 16 vCPUs (AMD EPYC, Intel Xeon)."]}